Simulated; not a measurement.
{"title": "Ta dissolved in PtAl₂", "series": ["Guests in PtAl₂, on the Al site", "Guests in PtAl₂, on the Pt site", "Ta in intermetallic compounds, on a host atom's site"], "method": "Plane-wave PAW DFT in our DFT code, in a neutral periodic cell of the ideal crystal, of fixed size, at 0 K, with no zero-point energy or spin–orbit coupling. The learned potential PET-OMat-S 1.0 proposed starting structures, and gives none of the values. r²SCAN relaxed them with quicker settings: a 2×2×2 k-mesh, a smearing of 0.2 eV, coarser grids, larger cores for a host's late metals, and plane waves that fade out around 390 eV. r²SCAN's energies are single points at those structures, on a 6×6×6 mesh (interpolated from a coarser one) with that cutoff at 570 eV and a search for lower electronic and magnetic states, and are extrapolated from a smearing of 0.1 eV to none. PBEsol, RPBE and optB86b-vdW gave single points on the coarse mesh, with spin only where r²SCAN has moments and with those structures stretched to each one's own lattice, and take r²SCAN's correction for the mesh. Tantalum has 13 valence electrons.", "definitions": "A solution energy is that of putting one guest atom in the crystal, and is positive where that costs energy. The guest comes from body-centred cubic Ta. A removed host atom goes to a reservoir at either of two limits. Each is where the host meets that pure element (face-centred cubic Pt; face-centred cubic Al) or, if that comes first, where the other element's vacancies cost nothing. Each method has its own limits, which are named as in r²SCAN. These are outer bounds, which ignore antisites, the host's other compounds and any that the guest would form. A relaxation volume is by how much the defect would swell a free crystal, from the cell's pressure. The strain energy is roughly what that swelling would take off the solution energy, and hasn't been taken off. A route's highest saddle includes the making of any vacancy, and so is its activation energy in equilibrium, along its easiest direction. Routes and sites that aren't listed aren't compared, and may be lower.", "known_errors": "These solution energies haven't been checked against measurements. In compounds, activation energies were on average 51% off the measured ones, and 9 of 10 were too high. That misses our mark for the values. In tests, a final mesh 1.6 times as dense moved 9 solution energies by 0.03 eV on average (0.9% of their size, and 0.06 eV at most). Cells of twice the size moved 15 solution energies by 0.05 eV on average (1.4% of their size, and 0.19 eV at most). VASP in our DFT code's place moved 9 solution energies by 0.01 eV on average (0.3% of their size, and 0.03 eV at most).", "host": {"name": "PtAl₂", "structure": "fluorite", "space_group": "Fm-3m (225)", "r²SCAN lattice constants, Å": [5.906, 5.906, 5.906], "r²SCAN bulk modulus, GPa": 141, "supercell": "96 sites, at least 11.81 Å from their images", "formation energy, eV per atom": {"r²SCAN": -0.97, "PBEsol": -0.87, "RPBE": -0.88, "optB86b-vdW": -0.88}, "r²SCAN mean Bader charges, e": {"Pt": -4.03, "Al": 2.02}, "r²SCAN chemical potentials, in eV from the pure elements'": {"Pt-rich": {"Pt": 0.0, "Al": -1.45}, "Al-rich": {"Pt": -2.9, "Al": 0.0}}}, "sites": {"on the Pt site": {"solution energy, eV": {"against pure Pt": {"r²SCAN": 5.25, "PBEsol": 5.03, "RPBE": 4.84, "optB86b-vdW": 4.93}, "Pt-rich": {"r²SCAN": 5.25, "PBEsol": 5.03, "RPBE": 4.84, "optB86b-vdW": 4.93}, "Al-rich": {"r²SCAN": 2.35, "PBEsol": 2.43, "RPBE": 2.2, "optB86b-vdW": 2.28}}, "agreement": "r²SCAN, PBEsol, RPBE and optB86b-vdW put its value against pure Pt from 4.84 to 5.25 eV, a spread of 8% of r²SCAN's value.", "in r²SCAN": {"guest's nearest atoms' distances, Å": {"Al": [2.64, 2.64, 2.64, 2.64, 2.79, 2.79, 2.79, 2.79]}, "guest's Bader charge, e": -1.61, "guest's Bader volume, Å³": 30.4, "guest's moment, μB": 0.0, "relaxation volume, Å³": 5.8, "those distances in the perfect crystal, Å": {"Al": [2.56, 2.56, 2.56, 2.56, 2.56, 2.56, 2.56, 2.56]}, "guest's distance from the site, Å": 0.69, "largest move of a host atom, Å": 0.41, "strain energy of the fixed cell, eV": 0.01, "atoms around the guest (x y z from it, Å)": "Al 1.76 1.76 0.89; Al 1.76 -1.76 0.89; Al -1.76 1.76 0.89; Al -1.76 -1.76 0.89; Al -1.40 1.40 -1.96; Al 1.40 1.40 -1.96; Al 1.40 -1.40 -1.97; Al -1.40 -1.40 -1.97"}}, "on the Al site": {"solution energy, eV": {"against pure Al": {"r²SCAN": 1.45, "PBEsol": 1.48, "RPBE": 1.39, "optB86b-vdW": 1.52}, "Pt-rich": {"r²SCAN": 0.0, "PBEsol": 0.18, "RPBE": 0.07, "optB86b-vdW": 0.2}, "Al-rich": {"r²SCAN": 1.45, "PBEsol": 1.48, "RPBE": 1.39, "optB86b-vdW": 1.52}}, "agreement": "r²SCAN, PBEsol, RPBE and optB86b-vdW put its value against pure Al from 1.39 to 1.52 eV, a spread of 9% of r²SCAN's value.", "in r²SCAN": {"guest's nearest atoms' distances, Å": {"Pt": [2.57, 2.57, 2.57, 2.57], "Al": [3.0, 3.0, 3.0, 3.0, 3.0, 3.0]}, "guest's Bader charge, e": 1.49, "guest's Bader volume, Å³": 15.2, "guest's moment, μB": 0.0, "relaxation volume, Å³": 5.3, "those distances in the perfect crystal, Å": {"Pt": [2.56, 2.56, 2.56, 2.56], "Al": [2.95, 2.95, 2.95, 2.95, 2.95, 2.95]}, "guest's distance from the site, Å": 0.0, "largest move of a host atom, Å": 0.05, "strain energy of the fixed cell, eV": 0.01, "atoms around the guest (x y z from it, Å)": "Pt 1.48 -1.48 -1.48; Pt -1.48 -1.48 1.48; Pt 1.48 1.48 1.48; Pt -1.48 1.48 -1.48; Al 0.00 -3.00 0.00; Al -3.00 0.00 0.00; Al 0.00 0.00 -3.00; Al 3.00 0.00 0.00; Al 0.00 0.00 3.00; Al 0.00 3.00 0.00"}}}, "compared": {"Pt-rich": {"lowest of these sites": {"r²SCAN": "Al site", "PBEsol": "Al site", "RPBE": "Al site", "optB86b-vdW": "Al site"}, "each route's highest saddle over the guest on its lowest site, eV": {"by Al vacancies": {"r²SCAN": 2.34, "PBEsol": 2.43, "RPBE": 2.01, "optB86b-vdW": 2.22}}}, "Al-rich": {"lowest of these sites": {"r²SCAN": "Al site", "PBEsol": "Al site", "RPBE": "Al site", "optB86b-vdW": "Al site"}, "each route's highest saddle over the guest on its lowest site, eV": {"by Al vacancies": {"r²SCAN": 3.79, "PBEsol": 3.73, "RPBE": 3.33, "optB86b-vdW": 3.54}}}}, "run_times": ["r²SCAN relaxation of the perfect supercell, in our DFT code (96 atoms): 54 s on 16 vCPUs (Intel Xeon).", "r²SCAN single points at the full cutoff, on the fine mesh with a search for lower electronic states, and on the coarse mesh, in our DFT code, 3 runs (96 atoms): 28 to 30 s each on one H100.", "single points in PBEsol, RPBE, optB86b-vdW, in our DFT code, 3 runs (96 atoms): 10 to 13 s each on one H100.", "relaxations of a reference crystal or molecule in each functional, in our DFT code, 8 runs (1 to 3 atoms): 6 to 24 s each on 8 vCPUs (AMD EPYC).", "a search for single sites' forms with the learned potential PET-OMat-S 1.0, which only proposes structures, 2 runs (96 atoms): 37 to 75 s each on 4 vCPUs (Intel Xeon).", "r²SCAN relaxations of one site, in our DFT code, 2 runs (96 atoms): 167 to 195 s each on 8 vCPUs (AMD EPYC, Intel Xeon)."]}